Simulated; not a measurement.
{"formula": "Y2Pd3GaAl4", "space_group": "P-4m2", "property": "optical response and colour of a metal", "method": {"name": "r²SCAN", "program": "dft", "known_error": "In our tests on 21 metals, its reflectance near 633 nm missed the measured one by 4 percentage points in the median, but by 19 to 28 in copper, TiN and AuAl₂, and in an earlier test by 38 in VN."}, "notes": ["The spectrum is that of independent particles, without local fields or spin–orbit coupling. The free electrons' damping isn't calculated, but taken as 0.1 eV. The transitions between bands are smeared by 0.1 eV, and their lifetimes, which would smooth peaks and dips, are left out.", "A reflectance is a flat surface's at normal incidence, and the colour is that of its mirror reflection in daylight. They and ε are means over polarisations. The film is free-standing and has that mean ε, and the sunlight is AM1.5G. The sphere is far smaller than the wavelength, and a value for a range is a mean over photon energy.", "The lowest plasmon is taken as the first energy at which ε₁ rises through zero with an ε₂ under 2, or under 5 if that zero is sharp. The strongest peak of energy loss can lie far higher. Over 8 eV ε₁ often grazes zero, so the plasmon can be many eV wide, and another zero could have counted. Its energy hasn't been tested against measurement."], "values": {"unscreened_plasma_energy_of_free_electrons_eV": 4.91, "least_unscreened_plasma_energy_over_polarisations_eV": 3.21, "polarisation_of_plasmon_and_onset": "across c", "lowest_plasmon_eV": 14.26, "interband_onset_eV": null, "reflectance_percent": {"450 nm": 44, "550 nm": 52, "633 nm": 66, "650 nm": 68}, "permittivity_at_633_nm": {"ε1": -9.5, "ε2": 11}, "interband_ε2": {"0.5 eV": 76, "0.75 eV": 53, "1 eV": 29, "1.25 eV": 20, "1.5 eV": 21, "2 eV": 10, "3 eV": 8.4, "5 eV": 7.6}, "plasmonic_quality_−ε1/ε2_at_633_nm": 0.85, "colour_CIELAB": {"L*": 79, "a*": 6, "b*": 10, "C*": 12}, "sunlight_absorbed_by_an_opaque_piece_percent": 36, "daylight_through_a_10_nm_film_percent": 39, "width_of_hyperbolic_range_eV": 0.0, "absorption_of_a_small_sphere_in_water_um2_per_um3": {"400 to 700 nm": 25, "700 to 1350 nm": 5.0}, "mean_interband_ε2_from_800_to_2500_nm": 37}, "structure": {"cell": {"a": 4.189, "c": 10.545}, "sites": [["Y", "2g", 0, 0.5, 0.251], ["Pd", "1a", 0, 0, 0], ["Pd", "2g", 0, 0.5, 0.6313], ["Ga", "1b", 0.5, 0.5, 0], ["Al", "1c", 0.5, 0.5, 0.5], ["Al", "1d", 0, 0, 0.5], ["Al", "2g", 0, 0.5, 0.8619]], "relaxed_in": "r²SCAN", "starting_structure": "a calculated one from the Alexandria database"}, "ground_state": {"method": "r²SCAN", "program": "dft", "energy_above_hull_meV_per_atom": 72, "magnetic_order": "none"}, "notes_on_the_results": {"notes": ["The free electrons' plasma energy is 4.91 eV (5.6 across c and 3.2 along c). The plasmon is given for light polarised across c, where the crystal conducts best. That polarisation's ε₁ first rises through zero at 3.28 eV, but with an ε₂ of 8.3 that is too damped to count as a plasmon. The lowest zero that is sharp, or has little loss, is the plasmon at 14.26 eV.", "For light polarised across c, the ε₂ of the transitions between bands is already over 1 at 0.3 eV, the lowest energy that is looked at, so no onset is given. A clear window, in which it stays under 1 just above the plasmon, is looked for only where the plasmon lies under 5 eV.", "The absorption of a small sphere of it in water has no strong, clear peak between 0.5 and 5 eV, but rises to 66 μm² per μm³ by 5 eV. The sphere's plasmon needs ε₁ near −3.5 and a small ε₂.", "From 2.78 eV to 3.27 eV, ε₁ is negative for one polarisation and positive for another, and that is the widest of several such stretches. But to count as hyperbolic it has to be larger in size than ε₂ in both, and no such range is 0.05 eV wide. Within that stretch it comes nearest at 2.97 eV, where ε is −1.4 + 8.6i across c and 1.4 + 8.2i along c."]}, "run_times": {"this_property": ["r²SCAN single point with independent-particle optics (10 atoms, 324 k-points, 162-point k-mesh for the optics, 134 bands, k·p interpolation between the k-points): 2.0 min on 4 vCPUs (AMD EPYC)."]}}